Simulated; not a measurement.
{"formula": "Y2Ni12P7", "space_group": "P-3", "property": "plasma frequency and Fermi velocity", "method": {"name": "r²SCAN", "program": "The DFT code and BoltzTraP2 26.3.1", "known_error": "In our tests on 28 metals, its plasma frequencies missed the measured ones by 13% in the median and were mostly too high, most of all in the magnets Fe and FeSn, at 1.7 and 2.6 times the measured."}, "notes": ["BoltzTraP2 interpolated the bands from 1348 irreducible k-points. The sums over the Fermi surface are at 300 K, without spin–orbit coupling. The plasma frequency is Drude's, unscreened. All electrons are taken to have one mean free path λ, which isn't calculated. Correlations that make electrons heavier are left out."], "caution": "The crystal's structure or ground state is in some doubt; see the notes after the results.", "structure": {"cell": {"a": 9, "c": 3.676}, "sites": [["Y", "2d", "1/3", "2/3", 0.2493], ["Ni", "6g", 0.0572, 0.4338, 0.7496], ["Ni", "6g", 0.1143, 0.2548, 0.2552], ["P", "1a", 0, 0, 0], ["P", "6g", 0.1106, 0.7048, 0.7494]], "relaxed_in": "r²SCAN", "starting_structure": "a calculated one from the Alexandria database"}, "values": {"plasma_frequency_eV": 2.47, "rms_fermi_velocity_1e5_m_per_s": 2.36, "resistivity_times_mean_free_path_1e-16_ohm_m2": 20.7, "lowest_plasma_frequency_eV": 1.86, "highest_plasma_frequency_eV": 3.38, "resistivity_times_mean_free_path_along_best_axis_1e-16_ohm_m2": 11.8, "resistivity_times_mean_free_path_along_worst_axis_1e-16_ohm_m2": 33.1}, "ground_state": {"method": "r²SCAN", "program": "dft", "energy_above_hull_meV_per_atom": 7, "magnetic_order": "none"}, "notes_on_the_results": {"notes": ["The plasma frequency is 1.86 eV in the ab plane and 3.38 along c, with a root mean square of 2.47. On their own k-mesh, these sums have 0.52 states per eV and atom at the Fermi level.", "The resistivity times λ is 33.1 × 10⁻¹⁶ Ω m² in the ab plane and 11.8 along c, with a harmonic mean of 20.7.", "The remaining notes are on the crystal's structure and ground state.", "The crystal lies 7 meV per atom above another structure of this formula, one from the Materials Project in space group P-6."]}, "run_times": {"this_property": ["r²SCAN single point with band energies, 8 runs (21 atoms, 192 k-points): from 20 s (bands at 67 k-points) to 91 s (bands at 320 k-points) on 16 vCPUs (Intel Xeon), summing to 7.6 min.", "BoltzTraP2, band interpolation and Boltzmann transport, 4 runs (21 atoms, 10 bands): from 4 s (400 irreducible k-points) to 12 s (1,348 irreducible k-points) on 4 vCPUs (AMD EPYC), summing to 26 s.", "Together these used 2.0 vCPU-hours."]}}